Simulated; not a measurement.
{"formula": "Ga(SO4)F", "space_group": "P-1", "property": "spin–orbit splittings at the band edges", "method": {"name": "r²SCAN with spin–orbit coupling", "program": "dft", "known_error": "In our tests on 11 semiconductors with no atom heavier than tellurium, r²SCAN's split-off energies were typically 5% under the measured ones (in Carrier and Wei, arXiv:cond-mat/0403409), while its gaps are usually too narrow, and its spin splittings have had only one test against measurement (Sakano et al., arXiv:1205.3005)."}, "notes": ["The bands, and so the gap, were made self-consistent with spin–orbit coupling, with no atom moved.", "The crystal has an inversion, which with time reversal keeps every level twofold, so no band's spins are split.", "The remaining notes are on the crystal's structure and ground state.", "The gap in r²SCAN is typically 20 to 30% too narrow, by our tests."], "structure": {"cell": {"a": 5.101, "b": 5.053, "c": 7.24, "alpha": 67.61, "beta": 68.44, "gamma": 83.83}, "sites": [["Ga", "1a", 0, 0, 0], ["Ga", "1g", 0, 0.5, 0.5], ["S", "2i", 0.3595, 0.0698, 0.2616], ["O", "2i", 0.2403, 0.2016, 0.4229], ["O", "2i", 0.2159, 0.1703, 0.1045], ["O", "2i", 0.3392, 0.8433, 0.8468], ["O", "2i", 0.3325, 0.7541, 0.369], ["F", "2i", 0.0627, 0.351, 0.7628]], "relaxed_in": "r²SCAN", "starting_structure": "a calculated one from the Open Quantum Materials Database"}, "values": {"r²SCAN_gap_without_the_coupling_eV": 5.28, "r²SCAN_gap_with_the_coupling_eV": 5.28, "valence_top_at": "Γ", "conduction_bottom_at": "Γ", "valence_spin_splitting_meV": 0, "valence_spin_splitting_coefficient_α_eV_Å": 0, "conduction_spin_splitting_meV": 0, "conduction_spin_splitting_coefficient_α_eV_Å": 0}, "ground_state": {"method": "r²SCAN", "program": "dft", "energy_above_hull_meV_per_atom": 0, "magnetic_order": "none"}, "notes_on_the_results": {"notes": ["Without the coupling, neither edge is a threefold level that lies clear of the other bands, so no split-off energy is given."]}, "run_times": {"this_property": ["r²SCAN+SOC single point with band energies (14 atoms, 72 k-points, with a search for the band edges over many further k-points): 14 s on 16 vCPUs (AMD EPYC)."]}}